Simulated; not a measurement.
{"formula": "Hf2IrGe2", "space_group": "C2/m", "property": "relaxed structure and formation energy", "method": {"name": "r²SCAN", "program": "dft", "known_error": "On alloys and other crystals with few anions or none in our tests, it missed measured formation enthalpies by 0.05 eV per atom and volumes by 1.5% on average. Its competing phases and elements may have used any of our builds. Put on one zero, their energies agreed within 0.13 meV per atom in nine of ten, but about one magnetic run in fifty ended in another state."}, "notes": ["A learned potential took the relaxation's first steps, and DFT finished it. No distortion of lower symmetry was looked for, except any that an order of spins or orbitals brings, so the crystal may be unstable against one.", "The values with spin–orbit coupling rest on a further run, with no atom moved. All the others leave it out.", "The hull is built from a list of measured and predicted phases of these elements, in the same method. Most of those were relaxed by a learned potential and then loosely by DFT, which in a few left the potential's cell as it was.", "In our tests the cohesive energies of 22 transition metals missed by 0.4 eV per atom on average, and a compound carries its elements' errors in proportion.", "The states at the Fermi level are averaged over about 0.1 eV.", "A label such as Hf1 counts that element's sites, in the structure's order.", "The formation energy is relative to hcp Hf, fcc Ir and diamond Ge."], "structure": {"cell": {"a": 9.929, "b": 4.029, "c": 9.877, "beta": 116.72}, "sites": [["Hf", "4i", 0.0065, 0, 0.1778], ["Hf", "4i", 0.1828, 0, 0.6143], ["Ir", "4i", 0.2837, 0, 0.1742], ["Ge", "4i", 0.3567, 0, 0.9544], ["Ge", "4i", 0.4564, 0, 0.6125]], "relaxed_in": "r²SCAN", "before_relaxation": {"source": "a calculated one from the Alexandria database", "space_group": "C2/m", "cell": {"a": 9.998, "b": 4.05, "c": 9.913, "beta": 116.63}, "sites": [["Hf", "4i", 0.0073, 0, 0.1786], ["Hf", "4i", 0.1829, 0, 0.6143], ["Ir", "4i", 0.2841, 0, 0.1748], ["Ge", "4i", 0.357, 0, 0.9546], ["Ge", "4i", 0.4561, 0, 0.6117]]}}, "values": {"formation_energy_eV_per_atom": -0.772, "energy_above_hull_meV_per_atom": 42, "cohesive_energy_eV_per_atom": 6.29, "band_gap_eV": 0.0, "states_at_fermi_level_per_eV_per_atom": 0.44, "unenhanced_sommerfeld_coefficient_mJ_per_K2_per_mol_of_atoms": 1.03, "density_g_per_cm3": 13.07, "volume_Å3_per_atom": 17.65, "magnetic_order": "none", "formation_energy_with_spin_orbit_eV_per_atom": -0.771, "band_gap_with_spin_orbit_eV": 0.0, "states_at_fermi_level_with_spin_orbit_per_eV_per_atom": 0.43, "dimensions_of_bonding": 3, "is_polar": false, "nearest_neighbours_Å": {"Ir–Ge": 2.45, "Hf–Ge": 2.73, "Hf–Ir": 2.77}, "neighbours": {"Hf1": "4 Ir (1 at 2.77, 2 at 2.98 and 1 at 3.37 Å), 7 Ge at 2.79 to 3.24 Å and 4 Hf (1 at 3.35, 1 at 3.46 and 2 at 3.48 Å)", "Hf2": "6 Ge (1 at 2.73, 2 at 2.86 and 3 at 3.01 Å), 2 Ir at 2.81 Å and 6 Hf at 3.30 to 3.69 Å", "Ir": "4 Ge (2 at 2.45, 1 at 2.49 and 1 at 2.58 Å) and 6 Hf (5 at 2.77 to 2.98 and 1 at 3.37 Å)", "Ge1": "3 Ir (2 at 2.45 and 1 at 2.58 Å), 1 Ge at 2.57 Å and 6 Hf at 2.86 to 3.24 Å", "Ge2": "1 Ir at 2.49 Å, 1 Ge at 2.72 Å and 7 Hf at 2.73 to 3.01 Å"}, "shortest_distances_of_other_pairs_Å": {"Ir–Ir": 3.78}, "lowest_mixture_of_other_formulas": [{"formula": "HfIrGe", "space_group": "Pnma", "share_of_atoms": 0.6, "formation_energy_eV_per_atom": -0.895, "structure_is_from": "the Materials Project"}, {"formula": "Hf5Ge4", "space_group": "Pnma", "share_of_atoms": 0.3, "formation_energy_eV_per_atom": -0.763, "structure_is_from": "the Materials Project"}, {"formula": "HfGe2", "space_group": "Cmcm", "share_of_atoms": 0.1, "formation_energy_eV_per_atom": -0.479, "structure_is_from": "the Materials Project"}], "energy_above_that_mixture_meV_per_atom": 42}, "notes_on_the_results": {"notes": ["Another structure of this formula, one from Alexandria in space group P4/mbm, lies 5 meV per atom below the crystal. That structure has a formation energy of −0.777 eV per atom and 17.1 Å³ per atom, and is listed with 10 atoms in its primitive cell. On its own mesh of k-points, that structure's gap is zero in r²SCAN.", "No lower state came from starting with parallel or opposed spins."]}, "run_times": {"relaxation_and_ground_state": ["The learned potential PET-MAD, first guess at the structure, which DFT may not use (10 atoms): 13 s on 4 vCPUs (AMD EPYC).", "r²SCAN single point, 4 runs (10 atoms): from 11 s (240 k-points, light settings) to 30 s (64 k-points, spin-polarised) on 4 vCPUs, summing to 72 s.", "r²SCAN single point, 9 runs: from 8 s (10 atoms, 240 k-points, spin-polarised, light settings) to 42 s (20 atoms, 120 k-points, spin-polarised, light settings) on 16 vCPUs, summing to 3.7 min.", "r²SCAN relaxation, 2 runs (10 atoms): 31 s (240 k-points, 7 steps) and 35 s (540 k-points, 5 steps) on 16 vCPUs (Intel Xeon).", "r²SCAN single point with band energies (10 atoms, 288 k-points, bands at 346 k-points): 29 s on 16 vCPUs (Intel Xeon).", "r²SCAN single point with density of states (10 atoms, 135 k-points, 1,080-point k-mesh for the density of states): 26 s on 16 vCPUs (Intel Xeon).", "r²SCAN+SOC single point with density of states (10 atoms, 135 k-points, 1,080-point k-mesh for the density of states): 59 s on 16 vCPUs (Intel Xeon).", "Together these used 1.9 vCPU-hours."]}}